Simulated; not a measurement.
{"formula": "Tl2BaNb2O7", "space_group": "C2/m", "property": "band gap", "method": {"name": "HSE06, without phonons or spin–orbit coupling, but for the values that name the coupling", "program": "dft", "known_error": "In our tests on 25 oxides of early transition metals to which it gave 2 to 4 eV, HSE06 missed the measured gap, mostly an edge of absorption, by 0.4 eV on average, and was usually too wide."}, "notes": ["The change that spin–orbit coupling makes to the gap is from HSE06 made self-consistent with it.", "Coordinates of k are in the reciprocal axes of the conventional cell."], "structure": {"cell": {"a": 5.713, "b": 5.681, "c": 11.465, "beta": 100.59}, "sites": [["Tl", "4i", 0.187, 0, 0.3942], ["Ba", "2a", 0, 0, 0], ["Nb", "4i", 0.4118, 0, 0.8094], ["O", "2b", 0, 0.5, 0], ["O", "4i", 0.3826, 0, 0.6463], ["O", "8j", 0.1902, 0.2509, 0.8239]], "relaxed_in": "r²SCAN+rVV10", "starting_structure": "a calculated one from the Alexandria database"}, "values": {"band_gap_eV": 2.6, "gap_type": "indirect", "valence_top_at": "zone-boundary point k = (0.5, 0.5, −0.5)", "conduction_bottom_at": "Γ", "least_direct_gap_eV": 3.45, "least_direct_gap_at": "Γ", "band_gap_with_spin_orbit_eV": 2.59, "least_direct_gap_with_spin_orbit_eV": 3.43}, "ground_state": {"method": "r²SCAN+rVV10", "program": "dft", "energy_above_hull_meV_per_atom": 0, "band_gap_eV": 1.94, "band_gap_with_spin_orbit_eV": 1.92, "magnetic_order": "none"}, "run_times": {"this_property": ["HSE06 single point with band energies, 2 runs (12 atoms): 15 s (64 k-points, bands at 2 k-points) and 16 s (30 k-points, bands at 1 k-point) on 16 vCPUs (Intel Xeon).", "HSE06+SOC single point with band energies (12 atoms, 30 k-points, bands at 1 k-point): 88 s on 16 vCPUs (Intel Xeon).", "Together these used 32 vCPU-minutes."]}}